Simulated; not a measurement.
{"formula": "CsPb2TiCl8", "space_group": "P-1", "property": "a calculation that gave no result", "of": {"calculation": "magnetocrystalline anisotropy", "settings": {"functional": "r2SCAN", "self-consistent": false}}, "method": {"name": "magnetocrystalline anisotropy, for the crystal as relaxed in r²SCAN+U+rVV10 (U = 1.4 eV on Ti)", "program": "dft"}, "notes": ["The remaining notes are on the crystal's structure and ground state.", "In our tests on five chlorides and bromides, the gap in r²SCAN with a U was up to 1.5 eV too narrow.", "r²SCAN+U+rVV10 can choose the wrong magnetic order, or give one to a crystal that really has none.", "A U can give moments to a compound with one d electron that really has none, as it does the metal SrVO₃, and VO₂, whose ions really pair."], "caution": "The crystal's structure or ground state is in some doubt; see the notes after the results.", "structure": {"cell": {"a": 6.734, "b": 6.578, "c": 8.247, "alpha": 72.29, "beta": 90.92, "gamma": 91.74}, "sites": [["Cs", "1a", 0, 0, 0], ["Pb", "2i", 0.4622, 0.4586, 0.2658], ["Ti", "1g", 0, 0.5, 0.5], ["Cl", "2i", 0.0389, 0.421, 0.2274], ["Cl", "2i", 0.2532, 0.7786, 0.4071], ["Cl", "2i", 0.2499, 0.2417, 0.6261], ["Cl", "2i", 0.4743, 0.7734, 0.9604]], "relaxed_in": "r²SCAN+U+rVV10 (U = 1.4 eV on Ti)", "starting_structure": "a calculated one from the Alexandria database"}, "ground_state": {"method": "r²SCAN+U+rVV10", "program": "dft", "energy_above_hull_meV_per_atom": 40, "magnetic_order": "ferromagnetic", "kind_of_order_is_decided_in_this_method": false}, "notes_on_the_results": {"notes": ["The anisotropy is not settled, since second variation couldn't be solved, and self-consistent runs alone aren't made for an order of so low a symmetry. The finest k-mesh has 48 points, with a smearing of 0.05 eV.", "The remaining notes are on the crystal's structure and ground state.", "The magnetic order is undecided, since the lowest states are too close to rank with confidence.", "The gap depends on the order: in r²SCAN+U+rVV10 and on the same k-points, another state, with opposed spins and no net moment, has a gap that is 0.06 eV wider."]}, "run_times": {"this_calculation": ["r²SCAN single point with force-theorem magnetic anisotropy, stopped by an error (12 atoms, 32 k-points, spin-polarised): 2.6 min on 16 vCPUs (Intel Xeon).", "r²SCAN single point (12 atoms, 32 k-points, spin-polarised): 8.8 min on 4 vCPUs (Intel Xeon).", "r²SCAN single point (12 atoms, 48 k-points, spin-polarised): 3.0 min on 16 vCPUs (Intel Xeon).", "pymatgen, Ewald sums of magnetic dipoles: 1 s on 4 vCPUs (AMD EPYC).", "Together these used 2.1 vCPU-hours."]}}